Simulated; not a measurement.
{"formula": "CoInCr4Se8", "space_group": "F-43m", "property": "phonon spectrum", "method": {"name": "harmonic phonons by finite displacements in r²SCAN", "program": "The DFT code for the forces and phonopy 4.13 for the interpolation, with our own scripts for the force constants and sums", "known_error": "Our tests against measurement had no spectrum whose electrons changed their state."}, "notes": ["The remaining notes are on the crystal's structure and ground state.", "Without a U, r²SCAN can turn an insulating sulfide or selenide with moments into a metal, as r²SCAN did GaV₄S₈ in our tests, though most such metals had no gap in HSE06 either.", "r²SCAN can give a metal moments that are too large, or that the real one lacks, and can choose the wrong order."], "caution": "Some of these results are doubtful; see the notes after them.", "structure": {"cell": {"a": 10.653}, "sites": [["Co", "4a", 0, 0, 0], ["In", "4c", 0.25, 0.25, 0.25], ["Cr", "16e", 0.6288, 0.6288, 0.6288], ["Se", "16e", 0.3894, 0.3894, 0.3894], ["Se", "16e", 0.8677, 0.8677, 0.8677]], "relaxed_in": "r²SCAN", "starting_structure": "a calculated one, made by putting other elements into a structure from the Materials Project or the Crystallography Open Database and relaxing it with the learned potential PET-OMat"}, "values": {"has_imaginary_modes": null, "highest_frequency_cm-1": null, "mean_frequency_cm-1": null, "zero_point_energy_meV_per_atom": null, "vibrational_entropy_J_per_K_mol_atoms": null, "isochoric_heat_capacity_J_per_K_mol_atoms": null}, "ground_state": {"method": "r²SCAN", "program": "dft", "energy_above_hull_meV_per_atom": 6, "magnetic_order": "ferrimagnetic"}, "notes_on_the_results": {"notes": ["The spectrum isn't settled, since shifts of the atoms by about 0.003 Å changed the energy or the moments by more than harmonic forces allow.", "So the following numbers, which the forces give all the same, don't count as values. They may be far off, and show neither that the crystal is stable nor that it would distort. They were found by frozen waves at 3 distinct wavevectors, interpolated by phonopy from a superlattice that is at least 15 Å across. The lowest mode is 428i cm⁻¹ at L.", "At Γ the optical modes are at 399i (×3), 94 (×3), 115 (×3), 136 (×3), 137 (×2), 142 (×3), 146 (×2), 195 (×3), 198, 222 (×2), 223 (×3), 224, 231 (×3), 251 (×3), 269 and 288 (×3) cm⁻¹. The whole spectrum's top is 293 cm⁻¹.", "On the zone's boundary, where a wave doubles the cell, the lowest mode at each point is 428i cm⁻¹ at L and 422i cm⁻¹ at X.", "With every imaginary mode, which is 12.5% of all, taken as a real one of the same size, the sums over the zone give a mean frequency of 190 cm⁻¹, a zero-point energy of 35.2 meV per atom, and at 298 K an entropy of 31.6 and a heat capacity of 23.0 J/(K·mol of atoms).", "The remaining notes are on the crystal's structure and ground state.", "The ground state's Fermi level lies about 0.6 eV above a gap of about 0.3 eV, with 1 electron between them for every 14 atoms."]}, "run_times": {"this_property": ["r²SCAN single point (14 atoms, 128 k-points, spin-polarised): 50 s on 4 vCPUs (AMD EPYC).", "r²SCAN single point, 24 runs (spin-polarised): from 1.7 min (14 atoms, 128 k-points) to 6.1 min (28 atoms, 64 k-points) on 16 vCPUs (AMD EPYC), summing to 92 min.", "phonopy, phonon spectrum and thermal properties from given force constants (14 atoms): 2 s on 4 vCPUs (AMD EPYC).", "Together these used 25 vCPU-hours."]}}